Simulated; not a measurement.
{"formula": "Ca2Ir2Zn3Sn", "space_group": "Cm", "property": "relaxed structure and formation energy", "method": {"name": "r²SCAN", "program": "our DFT code", "known_error": "On alloys and other crystals with few anions or none in our tests, it missed measured formation enthalpies by 0.05 eV per atom and volumes by 1.5% on average. Its competing phases and elements may have used any of our builds. Put on one zero, their energies agreed within 0.13 meV per atom in nine of ten, but about one magnetic run in fifty ended in another state."}, "notes": ["A learned potential took the relaxation's first steps, and DFT finished it. No distortion of lower symmetry was looked for, except any that an order of spins or orbitals brings, so the crystal may be unstable against one.", "The values with spin–orbit coupling rest on a further run, with no atom moved. All the others leave it out. In our tests on six compounds, our DFT code and VASP differed by 0.01 eV per atom on average in the coupling's effect on the formation energy.", "The hull is built from a list of measured and predicted phases of these elements, in the same method. Most of those were relaxed by a learned potential and then loosely by DFT, which in a few left the potential's cell as it was.", "In our tests the cohesive energies of 22 transition metals missed by 0.4 eV per atom on average, and a compound carries its elements' errors in proportion.", "The states at the Fermi level are averaged over about 0.1 eV.", "A label such as Ca1 counts that element's sites, in the structure's order.", "The formation energy is relative to fcc Ca, fcc Ir, hcp Zn and grey Sn.", "Our list of phases has no other structure of this formula, so none was compared.", "r²SCAN puts grey tin, the reference for Sn, about 0.1 eV per atom too far below white tin, the metal (against the real difference in Mehl et al., arXiv:2010.07168). So a metal's formation energy can be about 0.1 eV too high for each Sn atom, as our fit to measured intermetallics also finds, with a wide scatter. That changes its energy above the hull only where elemental Sn is a competing phase."], "structure": {"cell": {"a": 10.443, "b": 4.149, "c": 7.394, "beta": 89.4}, "sites": [["Ca", "2a", 0, 0, 0], ["Ca", "2a", 0.1257, 0, 0.5175], ["Ir", "2a", 0.2787, 0, 0.0182], ["Ir", "2a", 0.8421, 0, 0.5163], ["Zn", "2a", 0.3877, 0, 0.713], ["Zn", "2a", 0.7106, 0, 0.206], ["Zn", "2a", 0.7279, 0, 0.8274], ["Sn", "2a", 0.4184, 0, 0.3173]], "relaxed_in": "r²SCAN", "before_relaxation": {"source": "a calculated one from the Open Quantum Materials Database", "space_group": "Cm", "cell": {"a": 10.386, "b": 4.223, "c": 7.332, "beta": 90.4}, "sites": [["Ca", "2a", 0, 0, 0], ["Ca", "2a", 0.1372, 0, 0.522], ["Ir", "2a", 0.2813, 0, 0.0103], ["Ir", "2a", 0.853, 0, 0.5201], ["Zn", "2a", 0.4123, 0, 0.7155], ["Zn", "2a", 0.7144, 0, 0.2041], ["Zn", "2a", 0.7192, 0, 0.8231], ["Sn", "2a", 0.424, 0, 0.3176]]}}, "values": {"formation_energy_eV_per_atom": -0.445, "energy_above_hull_meV_per_atom": 66, "cohesive_energy_eV_per_atom": 3.71, "band_gap_eV": 0.0, "states_at_fermi_level_per_eV_per_atom": 0.5, "unenhanced_sommerfeld_coefficient_mJ_per_K2_per_mol_of_atoms": 1.18, "density_g_per_cm3": 8.08, "volume_Å3_per_atom": 20.02, "magnetic_order": "none", "formation_energy_with_spin_orbit_eV_per_atom": -0.431, "band_gap_with_spin_orbit_eV": 0.0, "states_at_fermi_level_with_spin_orbit_per_eV_per_atom": 0.49, "dimensions_of_bonding": 3, "is_polar": true, "nearest_neighbours_Å": {"Ir–Zn": 2.52, "Ir–Sn": 2.66, "Ca–Ir": 2.92}, "neighbours": {"Ca1": "3 Ir (1 at 2.92 and 2 at 3.11 Å), 8 Zn at 3.13 to 3.40 Å, 2 Sn at 3.24 Å and 1 Ca at 3.79 Å", "Ca2": "3 Ir (1 at 2.96 and 2 at 3.07 Å), 7 Zn at 3.11 to 3.53 Å, 3 Sn (2 at 3.35 and 1 at 3.38 Å) and 1 Ca at 3.79 Å", "Ir1": "5 Zn (1 at 2.52, 2 at 2.57 and 2 at 2.59 Å), 1 Sn at 2.66 Å and 3 Ca (1 at 2.92 and 2 at 3.11 Å)", "Ir2": "4 Zn (3 at 2.58 and 1 at 2.69 Å), 2 Sn at 2.66 Å and 3 Ca (1 at 2.96 and 2 at 3.07 Å)", "Zn1": "3 Ir (1 at 2.52 and 2 at 2.58 Å), 2 Zn at 2.79 Å, 1 Sn at 2.94 Å and 5 Ca (1 at 3.11, 2 at 3.20 and 2 at 3.53 Å)", "Zn2": "3 Ir (2 at 2.59 and 1 at 2.69 Å), 1 Zn at 2.80 Å, 3 Sn (2 at 3.12 and 1 at 3.15 Å) and 5 Ca (2 at 3.22, 1 at 3.37 and 2 at 3.40 Å)", "Zn3": "3 Ir (2 at 2.57 and 1 at 2.58 Å), 3 Zn (2 at 2.79 and 1 at 2.80 Å) and 5 Ca (1 at 3.13, 2 at 3.28 and 2 at 3.40 Å)", "Sn": "3 Ir at 2.66 Å, 4 Zn (1 at 2.94, 2 at 3.12 and 1 at 3.15 Å) and 5 Ca (2 at 3.24, 2 at 3.35 and 1 at 3.38 Å)"}, "lowest_mixture_of_other_formulas": [{"formula": "CaIr2Zn3", "space_group": "P6/mmm", "share_of_atoms": 0.562, "formation_energy_eV_per_atom": -0.429, "structure_is_by_analogy": true}, {"formula": "CaZnSn", "space_group": "P6_3mc", "share_of_atoms": 0.234, "formation_energy_eV_per_atom": -0.59, "structure_is_from": "the Materials Project"}, {"formula": "Ca3IrSn3", "space_group": "C2/m", "share_of_atoms": 0.109, "formation_energy_eV_per_atom": -0.712, "structure_is_from": "Alexandria"}, {"formula": "Ca2Ir3Zn", "space_group": "Pmna", "share_of_atoms": 0.094, "formation_energy_eV_per_atom": -0.571, "structure_is_from": "our own calculations"}], "energy_above_that_mixture_meV_per_atom": 66}, "notes_on_the_results": {"notes": ["No lower state came from starting with parallel or opposed spins."]}, "run_times": {"relaxation_and_ground_state": ["The learned potential PET-MAD, first guess at the structure, which DFT may not use (8 atoms): 13 s on 4 vCPUs (AMD EPYC).", "Our DFT code, r²SCAN single point, 9 runs (8 atoms): from 19 s (225 k-points, light settings) to 47 s (225 k-points, spin-polarised, light settings) on 4 vCPUs, summing to 5.0 min.", "Our DFT code, r²SCAN single point, 5 runs: from 15 s (8 atoms, 540 k-points) to 27 s (16 atoms, 120 k-points, spin-polarised, light settings) on 16 vCPUs (AMD EPYC), summing to 96 s.", "Our DFT code, r²SCAN relaxation (8 atoms, 240 k-points, 6 steps): 17 s on 16 vCPUs (AMD EPYC).", "Our DFT code, r²SCAN single point with band energies (8 atoms, 288 k-points, bands at 377 k-points): 18 s on 16 vCPUs (AMD EPYC).", "Our DFT code, r²SCAN single point with density of states (8 atoms, 108 k-points, 864-point k-mesh for the density of states): 16 s on 16 vCPUs (AMD EPYC).", "Our DFT code, r²SCAN+SOC single point with density of states (8 atoms, 108 k-points, 864-point k-mesh for the density of states): 46 s on 16 vCPUs (AMD EPYC).", "Together these used 72 vCPU-minutes."]}}